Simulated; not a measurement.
{"formula": "RaGeN2", "space_group": "Cmce", "property": "relaxed structure and formation energy", "method": {"name": "r²SCAN", "program": "dft", "known_error": "On compounds other than oxides and halides in our tests, it missed measured formation enthalpies by 0.06 eV per atom and volumes by 1.6% on average."}, "notes": ["A learned potential took the relaxation's first steps, and DFT finished it. No distortion of lower symmetry was looked for, except any that an order of spins or orbitals brings, so the crystal may be unstable against one.", "The values with spin–orbit coupling rest on a further run, with no atom moved. All the others leave it out.", "The hull is built from a list of measured and predicted phases of these elements, in the same method. Most of those were relaxed by a learned potential and then loosely by DFT, which in a few left the potential's cell as it was.", "A label such as N1 counts that element's sites, in the structure's order.", "The formation energy is relative to bcc Ra, diamond Ge and N₂ molecules.", "Nearly all the compounds of Ra from which the hull is built are copies of like elements' compounds, so a missing competing phase is likelier than usual.", "Radium has no stable isotope, so this crystal is radioactive.", "The gap in r²SCAN is typically 20 to 30% too narrow, by our tests."], "caution": "Some of these results are doubtful; see the notes after them.", "values": {"formation_energy_eV_per_atom": -0.593, "energy_above_hull_meV_per_atom": 0, "cohesive_energy_eV_per_atom": 4.32, "band_gap_eV": 2.43, "gap_is_direct": false, "least_direct_gap_eV": 2.46, "density_g_per_cm3": 7.76, "volume_Å3_per_atom": 17.48, "magnetic_order": "none", "formation_energy_with_spin_orbit_eV_per_atom": -0.593, "band_gap_with_spin_orbit_eV": 2.44, "least_direct_gap_with_spin_orbit_eV": 2.47, "dimensions_of_bonding": 3, "is_polar": false, "nearest_neighbours_Å": {"Ge–N": 1.85, "Ra–N": 2.84}, "neighbours": {"Ra": "8 N at 2.84 to 3.32 Å [2 more N at 3.98 Å]", "Ge": "4 N (2 at 1.85, 1 at 1.90 and 1 at 1.92 Å) and 1 Ge at 2.61 Å [GeN₄, with angles of 94, 105, 108 and 120°]", "N1": "2 Ge at 1.85 Å (132° apart) and 4 Ra (2 at 2.99 and 2 at 3.32 Å)", "N2": "2 Ge at 1.90 and 1.92 Å (86° apart) and 4 Ra (1 at 2.84, 1 at 3.04 and 2 at 3.05 Å)"}, "shortest_distances_of_other_pairs_Å": {"Ra–Ge": 3.41, "Ra–Ra": 3.7}, "lowest_mixture_of_other_formulas": [{"formula": "RaN2", "space_group": "C2/c", "share_of_atoms": 0.5, "formation_energy_eV_per_atom": -0.538, "structure_is_by_analogy": true}, {"formula": "RaGe6N8", "space_group": "Imm2", "share_of_atoms": 0.312, "formation_energy_eV_per_atom": -0.344, "structure_is_by_analogy": true}, {"formula": "RaGe2", "space_group": "Pnma", "share_of_atoms": 0.188, "formation_energy_eV_per_atom": -0.553, "structure_is_by_analogy": true}], "energy_above_that_mixture_meV_per_atom": -113}, "structure": {"cell": {"a": 5.877, "b": 12.041, "c": 7.902}, "sites": [["Ra", "8f", 0, 0.1686, 0.0695], ["Ge", "8f", 0, 0.0525, 0.6444], ["N", "8e", 0.25, 0.3854, 0.25], ["N", "8f", 0, 0.1005, 0.4131]], "relaxed_in": "r²SCAN", "before_relaxation": {"source": "a guess, made by putting other elements into another crystal's structure, with its cell estimated from like compounds, by learned potentials and a fit to DFT's volumes", "space_group": "Cmce", "cell": {"a": 5.962, "b": 12.254, "c": 7.985}, "sites": [["Ra", "8f", 0, 0.1639, 0.0712], ["Ge", "8f", 0, 0.0518, 0.6435], ["N", "8e", 0.25, 0.3886, 0.25], ["N", "8f", 0, 0.1008, 0.4131]]}}, "notes_on_the_results": {"notes": ["Through its 8 N, Ra shares faces with 6 Ra and 1 Ge, edges with 3 Ge, and corners with 4 Ra and 7 Ge. Through its 4 N, Ge shares a face with 1 Ra, edges with 3 Ra and 1 Ge, and corners with 7 Ra and 2 Ge (Ge–N–Ge 132°).", "Another structure of this formula, one built by analogy with a form of BaGeN₂, in space group Pbca, lies 97 meV per atom above the crystal.", "Not all of this formula's structures in our list were calculated, and another may lie nearer to the crystal in energy than the one that is 97 meV per atom higher.", "The relaxed crystal is itself among the listed phases, one built by analogy with a form of BaSiN₂.", "No moments survive from a start with parallel spins.", "The band gap is indirect, from a point near k = (0.3, 1, 0) to Γ. The least direct gap lies at Γ. Here k is in the reciprocal axes of the conventional cell."]}, "run_times": {"relaxation_and_ground_state": ["The learned potential PET-MAD, first guess at the structure, which DFT may not use (16 atoms): 17 s on 4 vCPUs (AMD EPYC).", "r²SCAN single point, 3 runs (16 atoms): from 6 s (24 k-points) to 1.7 min (45 k-points, spin-polarised) on 4 vCPUs, summing to 2.1 min.", "r²SCAN relaxation (16 atoms, 45 k-points, 7 steps): 3.2 min on 4 vCPUs (Intel Xeon).", "r²SCAN single point with band energies (16 atoms, 45 k-points, bands at 67 k-points): 7 s on 16 vCPUs (AMD EPYC).", "r²SCAN single point with band energies (16 atoms, 45 k-points, bands at 24 k-points): 13 s on 4 vCPUs (AMD EPYC).", "r²SCAN+SOC single point with band energies (16 atoms, 24 k-points, bands at 11 k-points): 35 s on 16 vCPUs (AMD EPYC).", "Together these used 34 vCPU-minutes."]}}